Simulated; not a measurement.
{"formula": "Bi4MnSe7", "space_group": "C2/m", "property": "effective masses", "method": {"name": "r²SCAN+rVV10 without spin–orbit coupling or phonons, as the bare bands' conductivity masses, averaged over each edge's carriers at 300 K", "program": "The DFT code and BoltzTraP2 26.3.1", "known_error": "We have no test on magnets, whose masses depend strongly on the functional."}, "notes": ["A carrier's mass is the harmonic mean over directions.", "The distance to the next band is the least at one k-point, among the states within 0.1 eV of the edge.", "The moments are held in their order, which a real crystal may have lost at 300 K. Another order, even of nearly the same energy, can halve or double a heavy mass.", "The remaining notes are on the crystal's structure and ground state.", "A non-collinear magnetic order, of which none was calculated, may be lower.", "The ground state's band edges weren't searched for again with spin–orbit coupling, so its gap with that may be too wide. The ground state's two gaps alone don't show whether spin–orbit coupling has inverted the bands.", "Without spin–orbit coupling, the gap in r²SCAN+rVV10 of a compound of Pb, Bi or Po can be far wider than the real one, as it is in PbTe and Bi₂Te₃.", "With spin–orbit coupling a gap in r²SCAN+rVV10 is usually too narrow, unless the bands are inverted, so it needn't be nearer the real one than the gap without.", "r²SCAN+rVV10 can choose the wrong magnetic order, or give one to a crystal that really has none."], "caution": "Some of these results are doubtful; see the notes after them.", "structure": {"cell": {"a": 13.381, "b": 4.106, "c": 12.397, "beta": 104.91}, "sites": [["Bi", "4i", 0.1221, 0, 0.4275], ["Bi", "4i", 0.3204, 0, 0.1604], ["Mn", "2a", 0, 0, 0], ["Se", "2d", 0, 0.5, 0.5], ["Se", "4i", 0.028, 0, 0.8014], ["Se", "4i", 0.258, 0, 0.6464], ["Se", "4i", 0.3519, 0, 0.9497]], "relaxed_in": "r²SCAN+rVV10", "starting_structure": "a calculated one, made by putting other elements into a structure from the Materials Project or the Crystallography Open Database and relaxing it with the learned potential PET-OMat"}, "values": {"electron_mass_mₑ": 0.19, "electron_masses_by_direction_mₑ": {"along b": 0.11, "at 6° from a": 0.2, "at 6° from the normal to the ab plane": 0.62}, "electron_density_of_states_mass_mₑ": 0.22, "effective_density_of_conduction_states_at_300_K_per_cm3": 2.6e+18, "distance_to_the_next_conduction_band_of_its_spin_eV": 0.36, "hole_mass_mₑ": 1.2, "hole_masses_by_direction_mₑ": {"at 16° from [10−1]": 0.95, "at 12° from [101]": 1.1, "along b": 1.9}, "hole_density_of_states_mass_mₑ": 2.1, "effective_density_of_valence_states_at_300_K_per_cm3": 7.4e+19, "distance_to_the_next_valence_band_of_its_spin_eV": 0.12}, "ground_state": {"method": "r²SCAN+rVV10", "program": "dft", "energy_above_hull_meV_per_atom": 11, "magnetic_order": "antiferromagnetic"}, "notes_on_the_results": {"notes": ["Spin–orbit coupling, which is left out, takes much of r²SCAN+rVV10's gap, so the real masses may be far from these, and even several times lighter.", "The magnetic cell is twice as large as the crystal's primitive cell. That folds the bands, so the next band can be the same one, brought from another wavevector."]}, "run_times": {"this_property": ["r²SCAN+rVV10 single point with band energies, 6 runs (24 atoms, 60 k-points, spin-polarised): from 38 s (bands at 28 k-points) to 3.1 min (bands at 320 k-points) on 16 vCPUs (AMD EPYC), summing to 14 min.", "BoltzTraP2, band interpolation and Boltzmann transport (24 atoms, 14 bands, 713 irreducible k-points): 22 s on 4 vCPUs (AMD EPYC).", "Together these used 3.6 vCPU-hours."]}}